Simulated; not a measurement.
{"material": "monolayer GaS on IrTe₂", "family": "contacts to monolayer semiconductors", "design": {"channel": "GaS", "contact": "IrTe2", "face": null}, "system": "monolayer GaS on IrTe₂", "channel": "GaS", "contact": "IrTe₂", "contact_structure": "1T", "contact_face": "(0001)", "method": "One unstrained sheet on a slab of the contact, relaxed in r²SCAN+rVV10 by our DFT code, with 0.1 eV of Gaussian smearing, from a structure that the learned potential PET-MAD had chosen and relaxed. The free sheet's HSE06 band edges, with spin–orbit shifts from r²SCAN in VASP, are placed by the electrostatic potential at the sheet's innermost atoms. The values are the cells' weighted mean.", "check_against_measurements": {"summary": "Against published spectra of 18 monolayers on clean conductors (such as those of Bruix et al.), hole barriers were 0.20 eV off (root mean square, and 0.64 at worst), and the change from one channel to another 0.13 eV off, while three monolayer transistors' electron barriers (Xing et al. and Liu et al.) were 0.16 to 0.63 eV under the calculated ones. The change from one contact to another is much less sure: in those spectra it was 0.23 eV off, no better than predicting no change (0.20), and in devices, mostly of thicker flakes that were calculated as one sheet, it was 0.34 eV off against 0.42, a gain that rests on one laboratory's series, with only 5 of 14 large calculated changes measured at half their size or more. One more measured contact gave no result, as its relaxation didn't settle. A later comparison, with one spectrum each of MoSSe, WSSe, PtTe₂, phosphorene, arsenene and PbI₂ (such as that of Sakano et al.), was worse: their hole barriers were 0.38 eV off (0.73 for phosphorene), and a change of channel 0.41 eV, against 0.73 for predicting none. Beyond those, only the dichalcogenides of Mo and W, PtSe₂, InSe and GaSe were compared. The other properties, the metallic compounds and most of the other contacts weren't.", "properties": {"electron barrier": {"bar": "missed, with an error of 0.23 eV in a change of contact in spectra, against 0.20 for predicting no change, though it met the bar in devices and, over all the spectra, for a change of channel", "least_change_taken_as_resolved": "0.45 eV"}, "hole barrier": {"bar": "missed, with an error of 0.23 eV in a change of contact in spectra, against 0.20 for predicting no change, though it met the bar in devices and, over all the spectra, for a change of channel", "least_change_taken_as_resolved": "0.45 eV"}}, "failed": {"a barrier's change between two contacts, against spectra": "an error in a change of 0.23 eV, against a bar of 0.40 and 0.20 for predicting no change, though it beat that against devices"}}, "limits": "This is an ideal, clean and static contact to an undoped sheet, unlike a metal that is evaporated straight onto one. The free sheet's edges are moved rigidly, which leaves out the contact's screening of the gap and the mixing of their states. Barriers read from transistors can be far lower. Only pure Fe, Co and Ni have spin, and no charge density wave is looked for, though a contact's free top layer can relax into one. The sheet can shift one thin slab's work function by up to about 0.3 eV.", "definitions": "The electron barrier is the sheet's conduction edge less the Fermi level, and the hole barrier the Fermi level less its valence edge. The spacing is between the two facing planes of atoms. The work of separation parts the two without letting either relax.", "free_sheet": {"structure": "GaSe type", "lattice_A": [3.576, 3.576], "ionisation_energy_eV": 6.808, "electron_affinity_eV": 3.534}, "values": {"electron_barrier_eV": 1.249, "hole_barrier_eV": 2.025, "work_function_of_slab_underside_eV": 5.114, "vacuum_level_change_on_adding_sheet_eV": -0.329, "rigid_work_of_separation_J_per_m2": 0.253, "spacing_between_outer_planes_A": 3.457}, "cells": [{"contact_thickness": "2 layers", "contact_strains": [0.0063, 0.0063], "area_A2": 177.19, "weight": 0.646, "values": {"electron_barrier_eV": 1.235, "hole_barrier_eV": 2.039, "work_function_of_slab_underside_eV": 5.105, "vacuum_level_change_on_adding_sheet_eV": -0.336, "rigid_work_of_separation_J_per_m2": 0.258, "spacing_between_outer_planes_A": 3.426}, "largest_force_eV_per_A": 0.012, "structure_from_learned_potential": {"cell_A": [[14.304, 0.0, 0.0], [-7.152, 12.387, 0.0], [0.0, 0.0, 30.059]], "symbols": ["Ga", "Ga", "S", "S", "Ga", "Ga", "S", "S", "Ga", "Ga", "S", "S", "Ga", "Ga", "S", "S", "Ga", "Ga", "S", "S", "Ga", "Ga", "S", "S", "Ga", "Ga", "S", "S", "Ga", "Ga", "S", "S", "Ga", "Ga", "S", "S", "Ga", "Ga", "S", "S", "Ga", "Ga", "S", "S", "Ga", "Ga", "S", "S", "Ga", "Ga", "S", "S", "Ga", "Ga", "S", "S", "Ga", "Ga", "S", "S", "Ga", "Ga", "S", "S", "Te", "Te", "Te", "Te", "Te", "Te", "Te", "Te", "Te", "Te", "Te", "Te", "Te", "Ir", "Ir", "Ir", "Ir", "Ir", "Ir", "Ir", "Ir", "Ir", "Ir", "Ir", "Ir", "Ir", "Te", "Te", "Te", "Te", "Te", "Te", "Te", "Te", "Te", "Te", "Te", "Te", "Te", "Te", "Te", "Te", "Te", "Te", "Te", "Te", "Te", "Te", "Te", "Te", "Te", "Te", "Ir", "Ir", "Ir", "Ir", "Ir", "Ir", "Ir", "Ir", "Ir", "Ir", "Ir", "Ir", "Ir", "Te", "Te", "Te", "Te", "Te", "Te", "Te", "Te", "Te", "Te", "Te", "Te", "Te"], "positions_A": [[7.18, 3.338, 21.934], [7.177, 3.336, 19.482], [7.176, 5.398, 23.023], [7.158, 5.4, 18.401], [5.382, 6.425, 21.95], [5.368, 6.414, 19.503], [5.383, 8.486, 23.051], [5.355, 8.495, 18.456], [3.593, 9.531, 21.988], [3.584, 9.534, 19.547], [3.601, 11.603, 23.059], [3.613, 11.602, 18.481], [1.815, 12.637, 21.969], [1.815, 12.65, 19.525], [1.818, 14.709, 23.031], [1.838, 14.7, 18.42], [10.766, 3.342, 21.944], [10.779, 3.344, 19.494], [10.757, 5.408, 23.019], [10.758, 5.398, 18.388], [8.965, 6.425, 21.932], [8.959, 6.416, 19.478], [8.97, 8.485, 23.03], [8.94, 8.482, 18.404], [7.176, 9.515, 21.969], [7.168, 9.502, 19.524], [7.19, 11.586, 23.047], [7.172, 11.564, 18.448], [5.4, 12.627, 21.983], [5.412, 12.626, 19.542], [5.4, 14.703, 23.038], [5.413, 14.672, 18.428], [14.337, 3.341, 21.937], [14.35, 3.342, 19.486], [14.32, 5.405, 23.02], [14.327, 5.409, 18.394], [12.539, 6.439, 21.924], [12.539, 6.446, 19.469], [12.53, 8.499, 23.02], [12.534, 8.52, 18.395], [10.745, 9.525, 21.932], [10.734, 9.527, 19.477], [10.757, 11.59, 23.02], [10.75, 11.591, 18.396], [8.969, 12.621, 21.944], [8.971, 12.619, 19.494], [8.97, 14.691, 23.019], [8.967, 14.675, 18.394], [17.903, 3.336, 21.926], [17.902, 3.336, 19.472], [17.892, 5.396, 23.022], [17.878, 5.411, 18.404], [16.107, 6.439, 21.944], [16.1, 6.445, 19.495], [16.097, 8.5, 23.043], [16.1, 8.531, 18.444], [14.316, 9.541, 21.952], [14.305, 9.56, 19.504], [14.32, 11.608, 23.034], [14.341, 11.628, 18.425], [12.537, 12.632, 21.934], [12.53, 12.644, 19.482], [12.539, 14.698, 23.014], [12.543, 14.702, 18.386], [0.077, 0.12, 15.051], [3.916, 1.036, 15.103], [1.168, 3.889, 15.102], [-1.584, 6.726, 15.126], [-4.308, 9.624, 15.101], [7.723, 1.973, 15.076], [5.034, 4.823, 15.09], [2.286, 7.648, 15.049], [-0.498, 10.523, 15.074], [11.578, 2.953, 15.076], [8.867, 5.804, 15.114], [6.154, 8.657, 15.04], [3.346, 11.502, 15.016], [1.746, 1.695, 13.695], [5.542, 2.608, 13.683], [2.84, 5.42, 13.694], [0.062, 8.291, 13.721], [-2.683, 11.209, 13.706], [9.377, 3.578, 13.72], [6.688, 6.404, 13.708], [3.931, 9.259, 13.704], [1.124, 12.136, 13.702], [-1.032, 4.521, 13.728], [-3.772, 7.381, 13.749], [7.808, 10.267, 13.715], [12.162, 0.734, 13.713], [-0.473, 2.311, 12.358], [3.38, 3.248, 12.282], [0.632, 6.088, 12.355], [-2.124, 8.976, 12.372], [-4.863, 11.86, 12.34], [7.202, 4.203, 12.327], [4.483, 7.045, 12.356], [1.716, 9.909, 12.375], [6.111, 0.405, 12.318], [11.063, 5.163, 12.381], [8.339, 8.032, 12.378], [5.585, 10.889, 12.382], [9.949, 1.358, 12.372], [0.0, 0.0, 9.727], [3.851, 0.953, 9.727], [1.1, 3.812, 9.727], [-1.65, 6.67, 9.727], [-4.401, 9.529, 9.727], [7.702, 1.906, 9.727], [4.951, 4.764, 9.727], [2.201, 7.623, 9.727], [-0.55, 10.482, 9.727], [11.553, 2.859, 9.727], [8.802, 5.717, 9.727], [6.052, 8.576, 9.727], [3.301, 11.434, 9.727], [1.65, 1.588, 8.39], [5.501, 2.541, 8.39], [2.751, 5.4, 8.39], [0.0, 8.258, 8.39], [-2.751, 11.117, 8.39], [9.352, 3.494, 8.39], [6.602, 6.352, 8.39], [3.851, 9.211, 8.39], [1.1, 12.07, 8.39], [-1.1, 4.447, 8.39], [-3.851, 7.305, 8.39], [7.702, 10.164, 8.39], [12.103, 0.635, 8.39], [-0.55, 2.223, 7.0], [3.301, 3.176, 7.0], [0.55, 6.035, 7.0], [-2.201, 8.894, 7.0], [-4.951, 11.752, 7.0], [7.152, 4.129, 7.0], [4.401, 6.988, 7.0], [1.65, 9.846, 7.0], [6.052, 0.318, 7.0], [11.003, 5.082, 7.0], [8.252, 7.941, 7.0], [5.501, 10.799, 7.0], [9.903, 1.27, 7.0]]}, "structure_after_dft": {"cell_A": [[14.304, 0.0, 0.0], [-7.152, 12.387, 0.0], [0.0, 0.0, 30.059]], "symbols": ["Ga", "Ga", "S", "S", "Ga", "Ga", "S", "S", "Ga", "Ga", "S", "S", "Ga", "Ga", "S", "S", "Ga", "Ga", "S", "S", "Ga", "Ga", "S", "S", "Ga", "Ga", "S", "S", "Ga", "Ga", "S", "S", "Ga", "Ga", "S", "S", "Ga", "Ga", "S", "S", "Ga", "Ga", "S", "S", "Ga", "Ga", "S", "S", "Ga", "Ga", "S", "S", "Ga", "Ga", "S", "S", "Ga", "Ga", "S", "S", "Ga", "Ga", "S", "S", "Te", "Te", "Te", "Te", "Te", "Te", "Te", "Te", "Te", "Te", "Te", "Te", "Te", "Ir", "Ir", "Ir", "Ir", "Ir", "Ir", "Ir", "Ir", "Ir", "Ir", "Ir", "Ir", "Ir", "Te", "Te", "Te", "Te", "Te", "Te", "Te", "Te", "Te", "Te", "Te", "Te", "Te", "Te", "Te", "Te", "Te", "Te", "Te", "Te", "Te", "Te", "Te", "Te", "Te", "Te", "Ir", "Ir", "Ir", "Ir", "Ir", "Ir", "Ir", "Ir", "Ir", "Ir", "Ir", "Ir", "Ir", "Te", "Te", "Te", "Te", "Te", "Te", "Te", "Te", "Te", "Te", "Te", "Te", "Te"], "positions_A": [[7.178, 3.337, 21.947], [7.177, 3.335, 19.505], [7.174, 5.395, 23.032], [7.154, 5.402, 18.438], [5.377, 6.426, 21.974], [5.366, 6.416, 19.538], [5.38, 8.482, 23.07], [5.353, 8.499, 18.509], [3.589, 9.534, 22.022], [3.582, 9.538, 19.594], [3.598, 11.606, 23.082], [3.615, 11.602, 18.529], [1.815, 12.64, 21.995], [1.818, 12.652, 19.563], [1.816, 14.713, 23.044], [1.84, 14.699, 18.456], [10.766, 3.342, 21.966], [10.777, 3.342, 19.528], [10.756, 5.407, 23.033], [10.757, 5.395, 18.426], [8.963, 6.422, 21.953], [8.958, 6.412, 19.512], [8.97, 8.48, 23.044], [8.938, 8.48, 18.452], [7.171, 9.514, 22.0], [7.167, 9.501, 19.568], [7.192, 11.585, 23.065], [7.171, 11.56, 18.498], [5.399, 12.627, 22.014], [5.412, 12.625, 19.585], [5.401, 14.706, 23.053], [5.415, 14.67, 18.474], [14.337, 3.342, 21.958], [14.351, 3.341, 19.518], [14.318, 5.405, 23.033], [14.328, 5.408, 18.432], [12.537, 6.439, 21.946], [12.538, 6.442, 19.502], [12.529, 8.497, 23.034], [12.536, 8.514, 18.433], [10.743, 9.523, 21.952], [10.737, 9.522, 19.511], [10.758, 11.588, 23.03], [10.75, 11.583, 18.431], [8.967, 12.619, 21.965], [8.974, 12.614, 19.526], [8.971, 14.69, 23.028], [8.966, 14.67, 18.432], [17.901, 3.337, 21.939], [17.902, 3.336, 19.495], [17.887, 5.393, 23.034], [17.876, 5.415, 18.441], [16.104, 6.443, 21.966], [16.099, 6.448, 19.528], [16.091, 8.499, 23.061], [16.104, 8.534, 18.486], [14.314, 9.543, 21.974], [14.306, 9.558, 19.537], [14.316, 11.609, 23.045], [14.347, 11.625, 18.463], [12.535, 12.632, 21.946], [12.532, 12.64, 19.504], [12.537, 14.697, 23.019], [12.543, 14.699, 18.414], [0.006, 0.041, 15.005], [3.85, 0.975, 15.038], [1.108, 3.82, 15.048], [-1.647, 6.665, 15.073], [-4.382, 9.559, 15.045], [7.669, 1.899, 15.03], [4.973, 4.749, 15.037], [2.225, 7.587, 15.019], [-0.558, 10.466, 15.036], [11.524, 2.874, 15.034], [8.807, 5.727, 15.056], [6.084, 8.582, 15.002], [3.286, 11.429, 14.986], [1.663, 1.62, 13.682], [5.492, 2.541, 13.667], [2.774, 5.371, 13.69], [0.006, 8.237, 13.728], [-2.744, 11.139, 13.7], [9.323, 3.502, 13.714], [6.619, 6.342, 13.702], [3.863, 9.194, 13.704], [1.072, 12.064, 13.697], [-1.101, 4.453, 13.728], [-3.84, 7.317, 13.74], [7.726, 10.193, 13.707], [12.091, 0.657, 13.706], [-0.555, 2.236, 12.321], [3.308, 3.173, 12.275], [0.558, 6.02, 12.331], [-2.188, 8.898, 12.342], [-4.936, 11.773, 12.312], [7.145, 4.134, 12.3], [4.413, 6.976, 12.315], [1.65, 9.834, 12.331], [6.05, 0.324, 12.293], [10.996, 5.091, 12.347], [8.268, 7.953, 12.338], [5.507, 10.809, 12.33], [9.883, 1.281, 12.327], [0.0, 0.0, 9.715], [3.851, 0.953, 9.715], [1.1, 3.812, 9.715], [-1.65, 6.67, 9.715], [-4.401, 9.529, 9.715], [7.702, 1.906, 9.715], [4.951, 4.764, 9.715], [2.201, 7.623, 9.715], [-0.55, 10.482, 9.715], [11.553, 2.859, 9.715], [8.802, 5.717, 9.715], [6.052, 8.576, 9.715], [3.301, 11.434, 9.715], [1.65, 1.588, 8.355], [5.501, 2.541, 8.355], [2.751, 5.4, 8.355], [0.0, 8.258, 8.355], [-2.751, 11.117, 8.355], [9.352, 3.494, 8.355], [6.602, 6.352, 8.355], [3.851, 9.211, 8.355], [1.1, 12.07, 8.355], [-1.1, 4.447, 8.355], [-3.851, 7.305, 8.355], [7.702, 10.164, 8.355], [12.103, 0.635, 8.355], [-0.55, 2.223, 6.99], [3.301, 3.176, 6.99], [0.55, 6.035, 6.99], [-2.201, 8.894, 6.99], [-4.951, 11.752, 6.99], [7.152, 4.129, 6.99], [4.401, 6.988, 6.99], [1.65, 9.846, 6.99], [6.052, 0.318, 6.99], [11.003, 5.082, 6.99], [8.252, 7.941, 6.99], [5.501, 10.799, 6.99], [9.903, 1.27, 6.99]]}}, {"contact_thickness": "2 layers", "contact_strains": [-0.0115, -0.0115], "area_A2": 210.41, "weight": 0.354, "values": {"electron_barrier_eV": 1.276, "hole_barrier_eV": 1.999, "work_function_of_slab_underside_eV": 5.131, "vacuum_level_change_on_adding_sheet_eV": -0.317, "rigid_work_of_separation_J_per_m2": 0.244, "spacing_between_outer_planes_A": 3.514}, "largest_force_eV_per_A": 0.019, "structure_from_learned_potential": {"cell_A": [[-1.788, -15.484, 0.0], [12.516, -9.291, 0.0], [0.0, 0.0, 30.323]], "symbols": ["Ga", "Ga", "S", "S", "Ga", "Ga", "S", "S", "Ga", "Ga", "S", "S", "Ga", "Ga", "S", "S", "Ga", "Ga", "S", "S", "Ga", "Ga", "S", "S", "Ga", "Ga", "S", "S", "Ga", "Ga", "S", "S", "Ga", "Ga", "S", "S", "Ga", "Ga", "S", "S", "Ga", "Ga", "S", "S", "Ga", "Ga", "S", "S", "Ga", "Ga", "S", "S", "Ga", "Ga", "S", "S", "Ga", "Ga", "S", "S", "Ga", "Ga", "S", "S", "Ga", "Ga", "S", "S", "Ga", "Ga", "S", "S", "Ga", "Ga", "S", "S", "Te", "Te", "Te", "Te", "Te", "Te", "Te", "Te", "Te", "Te", "Te", "Te", "Te", "Te", "Te", "Te", "Ir", "Ir", "Ir", "Ir", "Ir", "Ir", "Ir", "Ir", "Ir", "Ir", "Ir", "Ir", "Ir", "Ir", "Ir", "Ir", "Te", "Te", "Te", "Te", "Te", "Te", "Te", "Te", "Te", "Te", "Te", "Te", "Te", "Te", "Te", "Te", "Te", "Te", "Te", "Te", "Te", "Te", "Te", "Te", "Te", "Te", "Te", "Te", "Te", "Te", "Te", "Te", "Ir", "Ir", "Ir", "Ir", "Ir", "Ir", "Ir", "Ir", "Ir", "Ir", "Ir", "Ir", "Ir", "Ir", "Ir", "Ir", "Te", "Te", "Te", "Te", "Te", "Te", "Te", "Te", "Te", "Te", "Te", "Te", "Te", "Te", "Te", "Te"], "positions_A": [[14.298, -35.672, 22.234], [14.288, -35.661, 19.786], [14.309, -33.609, 23.318], [14.31, -33.607, 18.683], [12.522, -32.585, 22.228], [12.523, -32.584, 19.777], [12.511, -30.518, 23.31], [12.501, -30.505, 18.717], [10.722, -29.48, 22.233], [10.714, -29.469, 19.786], [10.731, -27.414, 23.314], [10.736, -27.403, 18.701], [19.671, -38.787, 22.232], [19.666, -38.795, 19.784], [19.678, -36.718, 23.313], [19.669, -36.73, 18.71], [17.894, -35.676, 22.242], [17.9, -35.673, 19.8], [17.889, -33.609, 23.316], [17.898, -33.617, 18.703], [16.099, -32.587, 22.229], [16.099, -32.591, 19.778], [16.098, -30.524, 23.318], [16.084, -30.528, 18.697], [14.31, -29.496, 22.242], [14.306, -29.502, 19.8], [14.314, -27.42, 23.302], [14.318, -27.43, 18.741], [12.521, -26.383, 22.236], [12.521, -26.377, 19.791], [12.523, -24.32, 23.319], [12.523, -24.324, 18.687], [10.731, -23.306, 22.231], [10.726, -23.315, 19.783], [10.731, -21.233, 23.304], [10.717, -21.234, 18.739], [21.459, -35.677, 22.229], [21.455, -35.672, 19.777], [21.456, -33.615, 23.318], [21.451, -33.613, 18.68], [19.676, -32.579, 22.229], [19.679, -32.573, 19.779], [19.664, -30.515, 23.315], [19.664, -30.499, 18.705], [17.877, -29.484, 22.228], [17.869, -29.479, 19.778], [17.887, -27.422, 23.319], [17.886, -27.423, 18.679], [16.108, -26.385, 22.231], [16.118, -26.38, 19.783], [16.091, -24.323, 23.318], [16.093, -24.318, 18.688], [14.308, -23.291, 22.226], [14.307, -23.288, 19.773], [14.309, -21.23, 23.32], [14.304, -21.225, 18.687], [12.526, -20.199, 22.235], [12.525, -20.199, 19.789], [12.525, -18.132, 23.315], [12.527, -18.141, 18.696], [10.743, -17.093, 22.233], [10.753, -17.088, 19.786], [10.731, -15.032, 23.322], [10.731, -15.03, 18.687], [21.453, -29.482, 22.243], [21.447, -29.476, 19.802], [21.464, -27.412, 23.31], [21.478, -27.412, 18.72], [19.669, -26.39, 22.229], [19.666, -26.391, 19.779], [19.668, -24.326, 23.316], [19.656, -24.326, 18.698], [17.879, -23.297, 22.236], [17.875, -23.297, 19.79], [17.881, -21.223, 23.302], [17.883, -21.212, 18.745], [8.035, -18.568, 15.289], [4.945, -16.237, 15.324], [1.809, -13.914, 15.337], [-1.3, -11.573, 15.254], [8.526, -14.675, 15.312], [5.385, -12.382, 15.245], [2.252, -10.039, 15.322], [-0.884, -7.709, 15.313], [8.965, -10.782, 15.299], [5.809, -8.482, 15.31], [2.73, -6.187, 15.288], [-0.428, -3.865, 15.304], [9.417, -6.969, 15.304], [6.295, -4.605, 15.313], [3.132, -2.282, 15.253], [0.016, 0.021, 15.322], [9.396, -16.752, 13.888], [6.302, -14.467, 13.869], [3.12, -12.11, 13.882], [0.045, -9.744, 13.866], [9.856, -12.861, 13.885], [6.724, -10.536, 13.88], [3.59, -8.263, 13.859], [0.483, -5.929, 13.882], [10.329, -9.01, 13.855], [7.175, -6.685, 13.892], [4.066, -4.361, 13.879], [0.875, -2.04, 13.869], [8.954, -20.635, 13.879], [5.811, -18.283, 13.856], [2.722, -15.95, 13.883], [-0.408, -13.676, 13.887], [7.184, -16.507, 12.438], [4.06, -14.154, 12.472], [0.897, -11.838, 12.473], [10.301, -18.812, 12.491], [7.616, -12.614, 12.491], [4.489, -10.316, 12.464], [1.375, -7.958, 12.431], [10.75, -14.938, 12.496], [8.076, -8.736, 12.474], [4.941, -6.434, 12.48], [1.814, -4.102, 12.493], [11.181, -11.073, 12.432], [6.718, -20.358, 12.476], [3.583, -18.022, 12.457], [0.475, -15.73, 12.477], [9.875, -22.678, 12.466], [8.046, -18.581, 9.834], [4.917, -16.258, 9.834], [1.788, -13.936, 9.834], [-1.341, -11.613, 9.834], [8.493, -14.71, 9.834], [5.364, -12.387, 9.834], [2.235, -10.065, 9.834], [-0.894, -7.742, 9.834], [8.94, -10.839, 9.834], [5.811, -8.516, 9.834], [2.682, -6.194, 9.834], [-0.447, -3.871, 9.834], [9.387, -6.968, 9.834], [6.258, -4.645, 9.834], [3.129, -2.323, 9.834], [0.0, 0.0, 9.834], [9.387, -16.775, 8.444], [6.258, -14.452, 8.444], [3.129, -12.129, 8.444], [0.0, -9.807, 8.444], [9.834, -12.904, 8.444], [6.705, -10.581, 8.444], [3.576, -8.258, 8.444], [0.447, -5.936, 8.444], [10.281, -9.032, 8.444], [7.152, -6.71, 8.444], [4.023, -4.387, 8.444], [0.894, -2.065, 8.444], [8.94, -20.646, 8.444], [5.811, -18.323, 8.444], [2.682, -16.0, 8.444], [-0.447, -13.678, 8.444], [7.152, -16.516, 7.0], [4.023, -14.194, 7.0], [0.894, -11.871, 7.0], [10.281, -18.839, 7.0], [7.599, -12.645, 7.0], [4.47, -10.323, 7.0], [1.341, -8.0, 7.0], [10.728, -14.968, 7.0], [8.046, -8.774, 7.0], [4.917, -6.452, 7.0], [1.788, -4.129, 7.0], [11.175, -11.097, 7.0], [6.705, -20.388, 7.0], [3.576, -18.065, 7.0], [0.447, -15.742, 7.0], [9.834, -22.71, 7.0]]}, "structure_after_dft": {"cell_A": [[-1.788, -15.484, 0.0], [12.516, -9.291, 0.0], [0.0, 0.0, 30.323]], "symbols": ["Ga", "Ga", "S", "S", "Ga", "Ga", "S", "S", "Ga", "Ga", "S", "S", "Ga", "Ga", "S", "S", "Ga", "Ga", "S", "S", "Ga", "Ga", "S", "S", "Ga", "Ga", "S", "S", "Ga", "Ga", "S", "S", "Ga", "Ga", "S", "S", "Ga", "Ga", "S", "S", "Ga", "Ga", "S", "S", "Ga", "Ga", "S", "S", "Ga", "Ga", "S", "S", "Ga", "Ga", "S", "S", "Ga", "Ga", "S", "S", "Ga", "Ga", "S", "S", "Ga", "Ga", "S", "S", "Ga", "Ga", "S", "S", "Ga", "Ga", "S", "S", "Te", "Te", "Te", "Te", "Te", "Te", "Te", "Te", "Te", "Te", "Te", "Te", "Te", "Te", "Te", "Te", "Ir", "Ir", "Ir", "Ir", "Ir", "Ir", "Ir", "Ir", "Ir", "Ir", "Ir", "Ir", "Ir", "Ir", "Ir", "Ir", "Te", "Te", "Te", "Te", "Te", "Te", "Te", "Te", "Te", "Te", "Te", "Te", "Te", "Te", "Te", "Te", "Te", "Te", "Te", "Te", "Te", "Te", "Te", "Te", "Te", "Te", "Te", "Te", "Te", "Te", "Te", "Te", "Ir", "Ir", "Ir", "Ir", "Ir", "Ir", "Ir", "Ir", "Ir", "Ir", "Ir", "Ir", "Ir", "Ir", "Ir", "Ir", "Te", "Te", "Te", "Te", "Te", "Te", "Te", "Te", "Te", "Te", "Te", "Te", "Te", "Te", "Te", "Te"], "positions_A": [[14.297, -35.671, 22.286], [14.291, -35.662, 19.848], [14.305, -33.612, 23.371], [14.312, -33.604, 18.759], [12.521, -32.582, 22.289], [12.526, -32.582, 19.848], [12.51, -30.517, 23.366], [12.499, -30.503, 18.796], [10.72, -29.476, 22.302], [10.717, -29.468, 19.866], [10.732, -27.41, 23.368], [10.732, -27.404, 18.783], [19.668, -38.786, 22.3], [19.662, -38.791, 19.863], [19.674, -36.717, 23.368], [19.668, -36.731, 18.792], [17.888, -35.676, 22.3], [17.893, -35.673, 19.867], [17.888, -33.612, 23.373], [17.898, -33.614, 18.786], [16.097, -32.588, 22.294], [16.098, -32.592, 19.856], [16.092, -30.523, 23.374], [16.085, -30.53, 18.785], [14.305, -29.491, 22.3], [14.305, -29.496, 19.867], [14.312, -27.418, 23.358], [14.319, -27.428, 18.801], [12.522, -26.383, 22.29], [12.525, -26.378, 19.853], [12.522, -24.32, 23.364], [12.52, -24.324, 18.76], [10.729, -23.301, 22.287], [10.724, -23.311, 19.848], [10.73, -21.232, 23.357], [10.716, -21.235, 18.8], [21.456, -35.674, 22.291], [21.452, -35.669, 19.851], [21.457, -33.613, 23.372], [21.447, -33.612, 18.761], [19.673, -32.575, 22.295], [19.677, -32.572, 19.857], [19.665, -30.511, 23.372], [19.661, -30.5, 18.79], [17.873, -29.483, 22.295], [17.868, -29.48, 19.857], [17.882, -27.418, 23.371], [17.886, -27.427, 18.761], [16.103, -26.383, 22.287], [16.113, -26.382, 19.848], [16.089, -24.32, 23.363], [16.093, -24.32, 18.76], [14.306, -23.289, 22.278], [14.306, -23.288, 19.837], [14.305, -21.23, 23.362], [14.304, -21.225, 18.758], [12.519, -20.198, 22.287], [12.522, -20.202, 19.849], [12.525, -18.135, 23.366], [12.527, -18.137, 18.776], [10.741, -17.092, 22.3], [10.749, -17.093, 19.863], [10.729, -15.032, 23.382], [10.73, -15.03, 18.779], [21.454, -29.48, 22.3], [21.45, -29.478, 19.867], [21.462, -27.412, 23.366], [21.478, -27.411, 18.795], [19.668, -26.39, 22.29], [19.666, -26.394, 19.849], [19.661, -24.326, 23.367], [19.658, -24.328, 18.778], [17.877, -23.291, 22.288], [17.872, -23.292, 19.851], [17.877, -21.223, 23.355], [17.882, -21.211, 18.804], [7.889, -18.556, 15.256], [4.925, -16.302, 15.221], [1.788, -13.946, 15.339], [-1.285, -11.508, 15.183], [8.634, -14.477, 15.381], [5.423, -12.49, 15.178], [2.261, -10.05, 15.22], [-1.167, -7.74, 15.379], [9.04, -10.721, 15.259], [5.84, -8.562, 15.264], [2.732, -6.342, 15.258], [-0.316, -4.112, 15.377], [9.419, -6.92, 15.267], [6.195, -4.644, 15.277], [3.013, -2.328, 15.185], [-0.032, 0.015, 15.219], [9.137, -16.598, 13.917], [6.5, -14.575, 13.875], [3.134, -12.204, 13.878], [-0.018, -9.539, 13.871], [10.11, -12.779, 13.916], [6.749, -10.622, 13.86], [3.677, -8.327, 13.757], [0.416, -6.242, 13.914], [10.286, -8.911, 13.754], [7.153, -6.7, 13.884], [3.963, -4.409, 13.861], [0.673, -2.215, 13.876], [8.954, -20.585, 13.856], [5.698, -18.391, 13.751], [2.625, -15.984, 13.88], [-0.393, -13.633, 13.879], [7.035, -16.634, 12.333], [4.132, -14.251, 12.527], [0.882, -11.75, 12.524], [10.208, -18.655, 12.544], [7.792, -12.675, 12.546], [4.539, -10.424, 12.433], [1.495, -8.044, 12.327], [10.726, -14.969, 12.527], [8.014, -8.768, 12.442], [4.935, -6.431, 12.44], [1.665, -4.286, 12.545], [11.136, -10.944, 12.33], [6.722, -20.418, 12.43], [3.453, -18.087, 12.425], [0.351, -15.81, 12.531], [9.882, -22.6, 12.43], [8.046, -18.581, 9.737], [4.917, -16.258, 9.737], [1.788, -13.936, 9.737], [-1.341, -11.613, 9.737], [8.493, -14.71, 9.737], [5.364, -12.387, 9.737], [2.235, -10.065, 9.737], [-0.894, -7.742, 9.737], [8.94, -10.839, 9.737], [5.811, -8.516, 9.737], [2.682, -6.194, 9.737], [-0.447, -3.871, 9.737], [9.387, -6.968, 9.737], [6.258, -4.645, 9.737], [3.129, -2.323, 9.737], [0.0, 0.0, 9.737], [9.387, -16.775, 8.358], [6.258, -14.452, 8.358], [3.129, -12.129, 8.358], [0.0, -9.807, 8.358], [9.834, -12.904, 8.358], [6.705, -10.581, 8.358], [3.576, -8.258, 8.358], [0.447, -5.936, 8.358], [10.281, -9.032, 8.358], [7.152, -6.71, 8.358], [4.023, -4.387, 8.358], [0.894, -2.065, 8.358], [8.94, -20.646, 8.358], [5.811, -18.323, 8.358], [2.682, -16.0, 8.358], [-0.447, -13.678, 8.358], [7.152, -16.516, 6.921], [4.023, -14.194, 6.921], [0.894, -11.871, 6.921], [10.281, -18.839, 6.921], [7.599, -12.645, 6.921], [4.47, -10.323, 6.921], [1.341, -8.0, 6.921], [10.728, -14.968, 6.921], [8.046, -8.774, 6.921], [4.917, -6.452, 6.921], [1.788, -4.129, 6.921], [11.175, -11.097, 6.921], [6.705, -20.388, 6.921], [3.576, -18.065, 6.921], [0.447, -15.742, 6.921], [9.834, -22.71, 6.921]]}}], "notes_on_the_results": {"notes": ["in the second cell, the contact's top layer has distorted, by up to 0.31 Å, as in a charge density wave that fits this cell or by the sheet's pull, while the slab's bottom was held flat, so the barriers and the step in the vacuum level include any change that this makes in the contact"]}, "run_times": ["starting structure from the learned potential PET-MAD, 2 runs (142 to 172 atoms): 36 to 40 s each on 16 vCPUs (AMD EPYC).", "r²SCAN+rVV10 relaxation in our DFT code, 3 runs (142 to 172 atoms): 968 to 6,267 s each on 60 vCPUs (AMD EPYC, Intel Xeon).", "r²SCAN+rVV10 single point in our DFT code, 2 runs (142 to 172 atoms): 290 to 469 s each on 60 vCPUs (AMD EPYC).", "r²SCAN+rVV10 single points on the whole and its two parts in our DFT code, 2 runs (142 to 172 atoms): 480 to 586 s each on 60 vCPUs (AMD EPYC, Intel Xeon)."]}